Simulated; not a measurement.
{"step": "Al(CH3)F2* → Al(CH3)F* + F*", "face": "CoAl(110)", "about": "Part of a network of reactions for the thermal atomic layer deposition of CoAl on itself. The slab was cut from the crystal at rev-vdW-DF2's lattice (a = 2.839 Å), and is 6.2 Å thick, with its lowest 50% of atoms held and Al and Co outermost. It's the face that NiAl and RhAl have lowest in rev-vdW-DF2, and its surface energy is 5% above that of CoAl's own lowest, (210), at the middle of the film's range of chemical potentials. In rev-vdW-DF2's tests of this slab with Cl, CO and an adatom, a finer k-mesh than the energies' moved an energy of adsorption by up to 0.02 eV (0.8%), a wider cell (where the site was the same) by 0.006 eV (0.3%), and more held layers by 0.04 eV (1.9%), where the percentages are of those energies' mean size. The clean slab has no moment in rev-vdW-DF2, but r²SCAN+rVV10 has a magnetic state that is 41 meV an atom lower, which isn't used.", "method": "Plane-wave PAW DFT in our DFT code. rev-vdW-DF2 made the structures and vibrations, from starts that learned potentials proposed, and r²SCAN+rVV10, optB88-vdW and RPBE are single points on those structures. optB88-vdW is close kin to rev-vdW-DF2, so their agreement shows little, and RPBE has no dispersion, so it binds large fragments too weakly. A star marks what is adsorbed. Each fragment is alone in its cell on a clean face, where a film that grows is crowded and rough. Energies are electronic, with no zero-point energy unless they say so. The slab is Al32Co32, with its lowest 32 atoms held, in a cell of 0.91 nm² by 25 Å, with a dipole correction. Its k-mesh is 2×2 shifted for structures and 3×3 shifted for energies, which are extrapolated from a Gaussian smearing of 0.2 eV. Each energy had a search for lower electronic states. rev-vdW-DF2's also tested for a magnet, and the other methods have spin only where it found one. Wavenumbers are with the slab held still, so by the reduced mass the stretch of a bond to one of its atoms is too low, by up to about half where that atom is much the lighter. Reactants and products are each at their lowest found, and apart, from runs that aren't among those timed here. Free molecules and solids were relaxed in rev-vdW-DF2 too, in cells and meshes of their own, and each method has one cutoff for them and the slab. Atoms count as bonded within 1.22 times the sum of their covalent radii plus 0.1 Å, and hollows of different stacking aren't told apart.", "search": "The learned potential PET-MAD began 18 scans and 40 guesses with the bonds half made, and refined the lowest, which it also tried at 24 other places. Another learned potential climbed from 32 copies of the lowest tops. DFT tried 3 of the lowest paths, and a lower one may exist. Moves between sites and conformers are taken to be faster than the step. One calculator jumped between all these structures, which is the likely cause of any warning on its trajectory's energy.", "known_errors": ["Against 15 barriers of small molecules on Ru, Rh, Ir and NiAl, derived from measurements (three are those of functionals that match molecular beams, one of them RPBE), the mean absolute error was 0.41 eV (46% of the mean size) in rev-vdW-DF2, 0.50 (55%) in r²SCAN+rVV10, 0.35 (39%) in optB88-vdW and 0.16 (18%) in RPBE. On average rev-vdW-DF2 put the 7 from the gas 0.56 eV (77%) too low, the 5 splittings on the surface 0.29 eV (31%) too low and the 3 recombinations 0.28 eV (22%) too high. In rev-vdW-DF2, 29 differences between them of over 0.2 eV (0.87 on average) were 58% off, and 86% had the right sign. So rev-vdW-DF2 missed our pass mark (0.2 eV and 25%, with differences under 50% off and 85% right in sign). RPBE met it. Trends between faces are barely tested. No measured case had a halogen, a precursor or a large ligand, or was on Mo or a silicide.", "In all 26 whole reactions that were checked against tabulated enthalpies (of metal halides, carbonyls and RuO₄), all four methods put the way from the gaseous precursor to the film too far uphill, by a mean 1.6 to 1.9 eV a molecule (47% to 57% of the mean size). Their spread doesn't show this error, and how it's shared among the steps is unknown.", "A random 162 steps were searched again on PET-MAD alone, about three times as hard and from another seed. In rev-vdW-DF2 its top was over 0.1 eV lower (about 14% of a typical barrier) in 24, and that much higher in 11. Only 10 of the lower ones were converged saddles that lead to the products, and those were at most 0.5 eV lower.", "As a test of the program alone, VASP made r²SCAN+rVV10 single points on the same structures for 1099 steps of smaller fragments without spin. Its barriers differed from our DFT code's by a mean 0.004 eV (0.6% of their mean size), and by at most 0.03."], "outcome": "The top is a saddle that was converged on DFT's forces, with a negative curvature along its mode. DFT relaxations from its two sides gave the structures before and after it. Those could stop at 0.05 eV/Å, so either may be a shelf and no true minimum.", "top_above_the_reactants_eV": {"rev-vdW-DF2": 0.6, "r²SCAN+rVV10": 0.49, "optB88-vdW": 0.63, "RPBE": 0.65, "range": "0.16 eV, 27% of their mean size (0.14 eV without RPBE)"}, "top_above_the_free_molecule_eV": {"rev-vdW-DF2": -1.07, "r²SCAN+rVV10": -1.37, "optB88-vdW": -1.12, "RPBE": -0.3, "range": "1.07 eV, 111% of their mean size (0.30 eV without RPBE)", "signs": "agree"}, "reaction_energy_eV": {"rev-vdW-DF2": 0.54, "r²SCAN+rVV10": 0.48, "optB88-vdW": 0.59, "RPBE": 0.6, "range": "0.12 eV, 22% of their mean size (0.11 eV without RPBE)", "signs": "agree"}, "rates": {"about": "By transition-state theory, at kT/h over the highest in free energy of the top and the two sides, with no tunnelling, diffusion or count of equivalent paths. Where two fragments meet, a constant is per site, and is to be multiplied by both coverages. The adsorbate's atoms vibrate harmonically on a rigid slab, with imaginary modes and those under 50 cm⁻¹ raised to that, which understates the entropy of what is loosely bound.", "°C": [200, 300, 400], "forward": {"rev-vdW-DF2_zero_point_change_to_the_top_eV": -0.02, "rev-vdW-DF2_prefactor_over_the_top_at_300_°C_per_s": "1.6e+13", "log10_rate_constant_per_s": {"rev-vdW-DF2": [7.0, 8.1, 8.9], "r²SCAN+rVV10": [8.2, 9.1, 9.7], "optB88-vdW": [6.7, 7.9, 8.7], "RPBE": [6.5, 7.7, 8.6], "range": [1.7, 1.4, 1.1], "range_without_RPBE": [1.5, 1.2, 1.0]}}, "backward": {"rev-vdW-DF2_zero_point_change_to_the_top_eV": 0.0, "rev-vdW-DF2_prefactor_over_the_top_at_300_°C_per_s": "2.2e+12", "log10_rate_constant_per_s": {"rev-vdW-DF2": [11.7, 11.8, 11.9], "r²SCAN+rVV10": [12.1, 12.2, 12.2], "optB88-vdW": [11.9, 12.0, 12.0], "RPBE": [11.8, 11.9, 12.0], "range": [0.4, 0.4, 0.3], "range_without_RPBE": [0.4, 0.4, 0.3]}}, "from_the_gas": {"about": "Of an ideal gas that is trapped at every collision, and then either leaves or takes this step, on 15 sites a nm².", "collisions_per_site_and_s_at_10_Pa": [9000.0, 8200.0, 7600.0], "log10_chance_per_collision": {"rev-vdW-DF2": [0.0, 0.0, 0.0], "r²SCAN+rVV10": [0.0, 0.0, 0.0], "optB88-vdW": [0.0, 0.0, 0.0], "RPBE": [-1.6, -2.0, -2.2], "range": [1.6, 2.0, 2.2], "range_without_RPBE": [0.0, 0.0, 0.0]}}}, "in_rev-vdW-DF2": {"apart": {"Al(CH3)F2*": "Al to 2 Al and 1 Co; F to 1 Al (×2)", "Al(CH3)F*": "Al to 2 Al and 2 Co; F to 1 Al", "F*": "F to 1 Al and 1 Co"}, "along_the_path": {"before": {"eV_against_the_top_on_the_structures_mesh": -0.6, "parting_Al1–F7_Å": 1.84, "bonded": "Al to 2 Al and 1 Co; F to 1 Al (×2)"}, "top": {"eV_against_the_top_on_the_structures_mesh": 0.0, "parting_Al1–F7_Å": 2.68, "bonded": "Al to 2 Al and 1 Co; F to 1 Al (×2)"}, "after": {"eV_against_the_top_on_the_structures_mesh": -0.12, "parting_Al1–F7_Å": 3.87, "bonded": "Al to 2 Al and 2 Co; F to 1 Al; F to 1 Al and 1 Co"}}, "at_the_top": {"bonds_to_the_slab_Å": {"Al1–Co(s)": [2.29], "Al1–Al(s)": [2.78, 3.01], "F6–Al(s)": [1.95], "F7–Al(s)": [1.78]}, "own_bonds_Å": {"Al1–C2": 1.95, "C2–H3": 1.1, "C2–H4": 1.1, "C2–H5": 1.1, "Al1–F6": 1.81}, "bader_charge_e": -0.45, "bader_charges_e": {"Al1": 2.07, "C2": -0.73, "H3": 0.01, "H4": 0.01, "H5": 0.02, "F6": -0.95, "F7": -0.88}, "work_function_eV": {"clean": 5.0, "with_it": 4.9}, "d_band_centre_of_the_bonded_atoms_when_clean_eV": -0.72, "largest_move_of_a_slab_atom_Å": 0.11, "wavenumbers_cm-1": "122i 33 66 83 96 130 149 209 232 306 448 499 625 662 673 1176 1395 1399 2937 3010 3025", "structure_Å": "Al1 0.00 0.00 2.01; C2 -0.68 -0.04 3.83; H3 -0.36 0.86 4.38; H4 -1.78 -0.09 3.86; H5 -0.28 -0.91 4.36; F6 1.80 0.16 2.00; F7 1.12 -2.39 1.57; Al(s) 0.22 -2.26 0.04; Al(s) 2.00 0.05 0.07; Co(s) -0.52 0.04 -0.22"}}, "notes": ["No barrier was sought between the gas and its adsorbed state."], "run_times": ["a search for a fragment's poses with the learned potential PET-MAD (71 atoms): 391 s on 16 vCPUs (AMD EPYC).", "a search for a step's saddles with the learned potential PET-MAD (71 atoms): 1,207 s on 16 vCPUs (AMD EPYC).", "rev-vdW-DF2 search for a saddle and its ends in our DFT code, with the learned potential PET-MAD choosing the steps (71 atoms): 788 s on 16 vCPUs (Intel Xeon).", "rev-vdW-DF2 relaxation of a slab in our DFT code (64 atoms): 17 s on 16 vCPUs (AMD EPYC).", "rev-vdW-DF2 single point on a slab in our DFT code, with a search for lower electronic states, 3 runs (64 to 71 atoms): 11 to 468 s each on 16 vCPUs (AMD EPYC, Intel Xeon).", "r²SCAN+rVV10 single point on a slab in our DFT code, with a search for lower electronic states, 2 runs (64 to 71 atoms): 66 to 209 s each on 16 vCPUs (AMD EPYC, Intel Xeon).", "optB88-vdW single point on a slab in our DFT code, with a search for lower electronic states, 2 runs (64 to 71 atoms): 23 to 90 s each on 16 vCPUs (AMD EPYC, Intel Xeon).", "RPBE single point on a slab in our DFT code, with a search for lower electronic states, 2 runs (64 to 71 atoms): 18 to 27 s each on 16 vCPUs (AMD EPYC).", "searches for saddles and their ends with a learned potential, and not DFT (71 atoms): 25 s on one shared H100.", "rev-vdW-DF2 force constants of an adsorbate by finite differences in our DFT code, 2 runs (71 atoms): 211 to 515 s each on 16 vCPUs (AMD EPYC, Intel Xeon)."]}